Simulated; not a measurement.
{"fragment": "AlF3", "formula": "AlF3", "face": "NiAl(110)", "about": "Part of a network of reactions for the thermal atomic layer deposition of NiAl on itself. The slab was cut from the crystal at rev-vdW-DF2's lattice (a = 2.881 Å), and is 6.2 Å thick, with its lowest 50% of atoms held and Al and Ni outermost. In rev-vdW-DF2 it had the lowest surface energy of 8 endings of 5 low-index faces that aren't polar, each in its smallest cell, at chemical potentials midway between those of the film's equilibria with its two neighbouring solids. In rev-vdW-DF2's tests of this slab with Cl, CO and an adatom, a finer k-mesh than the energies' moved an energy of adsorption by up to 0.02 eV (1.2%), a wider cell (where the site was the same) by 0.01 eV (1.1%), and more held layers by 0.04 eV (2.9%), where the percentages are of those energies' mean size.", "method": "Plane-wave PAW DFT. rev-vdW-DF2 made the structures and vibrations, from starts that learned potentials proposed, and r²SCAN+rVV10, optB88-vdW and RPBE are single points on those structures. optB88-vdW is close kin to rev-vdW-DF2, so their agreement shows little, and RPBE has no dispersion, so it binds large fragments too weakly. A star marks what is adsorbed. Each fragment is alone in its cell on a clean face, where a film that grows is crowded and rough. Energies are electronic, with no zero-point energy unless they say so. The slab is Al32Ni32, with its lowest 32 atoms held, in a cell of 0.94 nm² by 22.5 Å, with a dipole correction. Its k-mesh is 2×2 shifted for structures and 3×3 for energies, which are extrapolated from a Gaussian smearing of 0.2 eV. Each energy had a search for lower electronic states. rev-vdW-DF2's also tested for a magnet, and the other methods have spin only where it found one. Free molecules and solids were relaxed in rev-vdW-DF2 too, in cells and meshes of their own, and each method has one cutoff for them and the slab. Atoms count as bonded within 1.22 times the sum of their covalent radii plus 0.1 Å, and hollows of different stacking aren't told apart. Wavenumbers are with the slab held still, so by the reduced mass the stretch of a bond to one of its atoms is too low, by up to about half where that atom is much the lighter.", "search": "The learned potential PET-MAD relaxed 112 starts, which were made by docking it at random sites. It then tried 64 changes to the lowest. Another learned potential relaxed 144 more starts. DFT relaxed 4 of the proposed structures.", "known_errors": ["Against 9 binding energies of H, O and small molecules on Ru, Rh and Ir, derived from measurements, the mean absolute error was 0.33 eV (29% of the mean size) in rev-vdW-DF2, 0.49 (43%) in r²SCAN+rVV10, 0.33 (29%) in optB88-vdW and 0.29 (25%) in RPBE. In rev-vdW-DF2, all of them were too strong. RPBE's error is mostly that of NH₃ and two alkanes, which it binds too weakly or not at all. In rev-vdW-DF2, 7 differences between them of over 0.2 eV (0.61 on average) were 25% off, and 100% had the right sign. So rev-vdW-DF2 missed our pass mark (0.2 eV and 25%, with differences under 50% off and 85% right in sign). Trends between faces are barely tested. No measured case had a halogen, a precursor or a large ligand, or was on Mo or a compound.", "In all 26 whole reactions that were checked against tabulated enthalpies (of metal halides, carbonyls and RuO₄), all four methods put the way from the gaseous precursor to the film too far uphill, by a mean 1.6 to 1.9 eV a molecule (47% to 57% of the mean size). Their spread doesn't show this error, and how it's shared among the steps is unknown.", "A random 75 early fragments were searched again, about three times as hard and from another seed. In rev-vdW-DF2 that found a state over 0.1 eV lower (3% of a mean formation energy) in 6 of them, by at most 0.8 eV. The larger ones among them had had about 50 to 65 starts on PET-MAD, where later ones have 112."], "first_starts_that_became_something_else_on_PET-MAD": {"AlF2* + F*": 1}, "adsorption_energy_eV": {"reaction": "AlF3(g) → AlF3*", "rev-vdW-DF2": -1.89, "r²SCAN+rVV10": -2.2, "optB88-vdW": -1.95, "RPBE": -1.21, "range": "0.99 eV, 55% of their mean size (0.31 eV without RPBE)", "signs": "agree"}, "formation_energy_eV": {"reaction": "Al(solid) + 3 HF(g) → AlF3* + 1.5 H2(g)", "rev-vdW-DF2": -5.62, "r²SCAN+rVV10": -5.99, "optB88-vdW": -6.02, "RPBE": -4.73, "range": "1.29 eV, 23% of their mean size (0.40 eV without RPBE)", "signs": "agree"}, "desorption": {"about": "Whole, by detailed balance with an ideal gas, assuming that every collision sticks with no barrier, on 15 sites a nm². It may react sooner. The adsorbate's atoms vibrate harmonically on a rigid slab, with imaginary modes and those under 50 cm⁻¹ raised to that, which understates the entropy of what is loosely bound.", "°C": [200, 300, 400], "rev-vdW-DF2_zero_point_change_on_adsorbing_eV": 0.02, "free_energy_of_adsorption_at_10_Pa_eV": {"rev-vdW-DF2": [-0.62, -0.36, -0.11], "r²SCAN+rVV10": [-0.92, -0.67, -0.42], "optB88-vdW": [-0.68, -0.42, -0.17], "RPBE": [0.06, 0.32, 0.57]}, "log10_rate_constant_per_s": {"rev-vdW-DF2": [-2.6, 0.7, 3.1], "r²SCAN+rVV10": [-5.9, -2.0, 0.8], "optB88-vdW": [-3.3, 0.2, 2.6], "RPBE": [4.6, 6.7, 8.1], "range": [10.5, 8.7, 7.3], "range_without_RPBE": [3.3, 2.7, 2.3]}}, "in_rev-vdW-DF2": {"bonded": "Al to 2 Al and 1 Ni; F to 1 Al (×2)", "bonds_to_the_slab_Å": {"Al1–Ni(s)": [2.33], "Al1–Al(s)": [2.87, 2.87], "F2–Al(s)": [1.92], "F4–Al(s)": [1.92]}, "own_bonds_Å": {"Al1–F2": 1.81, "Al1–F3": 1.66, "Al1–F4": 1.81}, "bader_charge_e": -0.4, "bader_charges_e": {"Al1": 2.35, "F2": -0.94, "F3": -0.87, "F4": -0.94}, "work_function_eV": {"clean": 4.89, "with_it": 5.53}, "d_band_centre_of_the_bonded_atoms_when_clean_eV": -1.53, "largest_move_of_a_slab_atom_Å": 0.15, "wavenumbers_cm-1": "76 89 117 140 186 226 234 298 378 496 515 834", "poses_and_their_eV_above_it_on_the_structures_mesh": [["Al to 2 Al and 1 Ni; F to 1 Al (×2)", 0.0], ["Al to 2 Al and 1 Ni; F to 1 Al (×2)", 0.08]], "structure_Å": "Al1 0.00 0.00 2.05; F2 1.77 0.36 2.02; F3 -0.71 0.50 3.45; F4 0.25 -1.79 2.02; Al(s) 2.11 0.33 0.14; Al(s) 0.39 -2.10 0.14; Ni(s) -0.47 0.34 -0.22"}, "run_times": ["a search for a fragment's poses with the learned potential PET-MAD (68 atoms): 351 s on 16 vCPUs (AMD EPYC).", "relaxations with a learned potential, and not DFT (68 atoms): 15 s on one shared H100.", "rev-vdW-DF2 relaxation of a slab, 5 runs (64 to 68 atoms): 23 to 113 s each on 16 vCPUs (AMD EPYC).", "rev-vdW-DF2 single point on a slab, with a search for lower electronic states, 3 runs (64 to 68 atoms): 11 to 274 s each on 16 vCPUs (AMD EPYC).", "r²SCAN+rVV10 single point on a slab, with a search for lower electronic states, 2 runs (64 to 68 atoms): 71 to 130 s each on 16 vCPUs (AMD EPYC).", "optB88-vdW single point on a slab, with a search for lower electronic states, 2 runs (64 to 68 atoms): 18 to 42 s each on 16 vCPUs (AMD EPYC).", "RPBE single point on a slab, with a search for lower electronic states, 2 runs (64 to 68 atoms): 17 to 27 s each on 16 vCPUs (AMD EPYC).", "rev-vdW-DF2 force constants of an adsorbate by finite differences in the DFT code (68 atoms): 323 s on 16 vCPUs (AMD EPYC)."]}